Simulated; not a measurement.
{"formula": "La4In3Ga", "space_group": "P4/mmm", "property": "optical response and colour of a metal", "method": {"name": "r²SCAN", "program": "dft", "known_error": "In our tests on 21 metals, its reflectance near 633 nm missed the measured one by 4 percentage points in the median, but by 19 to 28 in copper, TiN and AuAl₂, and in an earlier test by 38 in VN."}, "notes": ["The spectrum is that of independent particles, without local fields or spin–orbit coupling. The free electrons' damping isn't calculated, but taken as 0.1 eV. The transitions between bands are smeared by 0.1 eV, and their lifetimes, which would smooth peaks and dips, are left out.", "A reflectance is a flat surface's at normal incidence, and the colour is that of its mirror reflection in daylight. They and ε are means over polarisations. The film is free-standing and has that mean ε, and the sunlight is AM1.5G. The sphere is far smaller than the wavelength, and a value for a range is a mean over photon energy. The dip is the lowest clear local minimum from 390 to 750 nm, and its place is only rough.", "r²SCAN misplaces the f levels of La, so the transitions from or to them are unreliable.", "The lowest plasmon is taken as the first energy at which ε₁ rises through zero with an ε₂ under 2, or under 5 if that zero is sharp. The strongest peak of energy loss can lie far higher. Over 8 eV ε₁ often grazes zero, so the plasmon can be many eV wide, and another zero could have counted. Its energy hasn't been tested against measurement."], "caution": "The crystal's structure or ground state is in some doubt; see the notes after the results.", "values": {"unscreened_plasma_energy_of_free_electrons_eV": 3.07, "least_unscreened_plasma_energy_over_polarisations_eV": 2.74, "polarisation_of_plasmon_and_onset": "across c", "lowest_plasmon_eV": 11.75, "interband_onset_eV": null, "reflectance_percent": {"450 nm": 59, "550 nm": 63, "633 nm": 58, "650 nm": 58}, "permittivity_at_633_nm": {"ε1": -2.6, "ε2": 22}, "dip_in_reflectance": {"wavelength_nm": 630, "reflectance_percent": 58}, "interband_ε2": {"0.5 eV": 25, "0.75 eV": 40, "1 eV": 50, "1.25 eV": 43, "1.5 eV": 34, "2 eV": 23, "3 eV": 9.5, "5 eV": 5.7}, "plasmonic_quality_−ε1/ε2_at_633_nm": 0.12, "colour_CIELAB": {"L*": 83, "a*": -4, "b*": 2, "C*": 5}, "sunlight_absorbed_by_an_opaque_piece_percent": 38, "daylight_through_a_10_nm_film_percent": 20, "width_of_hyperbolic_range_eV": 0.0, "absorption_of_a_small_sphere_in_water_um2_per_um3": {"400 to 700 nm": 18, "700 to 1350 nm": 4.0}, "mean_interband_ε2_from_800_to_2500_nm": 41}, "structure": {"cell": {"a": 3.89, "c": 15.821}, "sites": [["La", "2g", 0, 0, 0.1289], ["La", "2g", 0, 0, 0.3853], ["In", "1c", 0.5, 0.5, 0], ["In", "2h", 0.5, 0.5, 0.2567], ["Ga", "1d", 0.5, 0.5, 0.5]], "relaxed_in": "r²SCAN", "starting_structure": "a calculated one from the Alexandria database"}, "ground_state": {"method": "r²SCAN", "program": "dft", "energy_above_hull_meV_per_atom": 35, "magnetic_order": "none"}, "notes_on_the_results": {"notes": ["The free electrons' plasma energy is 3.07 eV (3.2 across c and 2.7 along c). The plasmon is given for light polarised across c, where the crystal conducts best. That polarisation's ε₁ first rises through zero at 0.41 eV, but with an ε₂ of 27 that is too damped to count as a plasmon. The lowest zero that is sharp, or has little loss, is the plasmon at 11.75 eV.", "Up to 8 eV, the mean ε₂ of the transitions between bands has local peaks of 50 at 1.0 eV and 7.1 at 5.6 eV. For light polarised across c, the ε₂ of the transitions between bands is already over 1 at 0.3 eV, the lowest energy that is looked at, so no onset is given. A clear window, in which it stays under 1 just above the plasmon, is looked for only where the plasmon lies under 5 eV.", "Between 0.5 and 5 eV, a small sphere of it in water absorbs with its most prominent peak at 4.12 eV, where its cross-section for each volume is 90 μm² per μm³ and ε is −2.5 + 4.5i for the polarisation that absorbs most. The sphere's plasmon needs ε₁ near −3.5 and a small ε₂.", "From 1.19 eV to 1.30 eV, ε₁ is negative for one polarisation and positive for another. But to count as hyperbolic it has to be larger in size than ε₂ in both, and no such range is 0.05 eV wide. Within that stretch it comes nearest at 1.29 eV, where ε is 0.51 + 45i across c and −0.56 + 39i along c.", "The remaining notes are on the crystal's structure and ground state.", "Another structure of this formula, one built by analogy with a form of La₄GaSi₃, in space group Pmm2, lies 5 meV per atom below the crystal."]}, "run_times": {"this_property": ["r²SCAN single point with independent-particle optics (8 atoms, 256 k-points, 128-point k-mesh for the optics, 164 bands, k·p interpolation between the k-points): 2.4 min on 4 vCPUs (AMD EPYC)."]}}